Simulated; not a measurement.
{"formula": "DyZnPO", "space_group": "R-3m", "property": "surface energy and band edges", "of": {"face": "(1 0 -1 1)", "termination": "Zn, with P at 1.03 Å and O at 1.67 Å beneath it as cut"}, "method": {"name": "r²SCAN on a slab, with HSE06 for the band edges that are marked so", "program": "our DFT code", "known_error": "In our tests on ten faces, ionisation energies were on average 0.4 eV off in HSE06 and 0.8 in r²SCAN, and up to 1.1 and 1.7 too low (MgO), and seven faces' affinities 0.3 and 0.4 eV off on average, and up to 0.9 and 1.2; the surface energy is untested."}, "notes": ["The band edges are the crystal's own, and leave out the face's states in the gap.", "The cut isn't flat, but goes round some atoms.", "The cut breaks 10.2 Zn–P (2.36 to 2.55 Å), 5.1 Dy–O (2.30 Å) and 5.1 Dy–P (2.99 Å) bonds per nm², besides 10.2 Zn–Zn (2.86 Å) contacts, for the two new faces together.", "The band edges leave out the 4f levels of Dy, which may really lie in the gap and set the ionisation energy or the affinity.", "The slab is bare and stoichiometric. A learned potential (PET-OMat) chose its cut and starting positions, from which r²SCAN relaxed it, with its middle held. A reconstruction may have been missed.", "The remaining notes are on the crystal's structure and ground state.", "Dy is calculated as trivalent, with its 4f electrons held in the core, so their moment and levels are left out. Its PAW file is pslibrary's, regenerated with an added f projector that was set by agreement with VASP.", "The gap in r²SCAN is typically 20 to 30% too narrow, by our tests."], "caution": "The crystal's structure or ground state is in some doubt; see the notes after the results.", "values": {"surface_energy_J_per_m2": 1.14, "ionisation_energy_eV": 3.89, "electron_affinity_eV": 2.37, "ionisation_energy_hse06_eV": 4.08, "electron_affinity_hse06_eV": 2.11, "gap_at_face_eV": 0.46, "empty_surface_states_below_conduction_bottom_eV": 1.05, "tensile_surface_stress_averaged_over_directions_N_per_m": 0.3, "outer_atoms_move_out_from_slab_middle_A": {"Zn": -0.85}}, "structure": {"cell": {"a": 3.869, "c": 30.236}, "sites": [["Dy", "6c", 0, 0, 0.1203], ["Zn", "6c", 0, 0, 0.3037], ["P", "6c", 0, 0, 0.3879], ["O", "6c", 0, 0, 0.1945]], "relaxed_in": "r²SCAN", "starting_structure": "a calculated one from the Materials Project", "slab": {"atoms": 48, "thickness_A": 20.0, "surface_cell": {"a": 3.87, "b": 10.32, "gamma": 100.8}}}, "ground_state": {"method": "r²SCAN", "program": "our DFT code", "energy_above_hull_meV_per_atom": 0, "magnetic_order_without_4f_moments": "none"}, "notes_on_the_results": {"notes": ["The remaining notes are on the crystal's structure and ground state.", "Learned potentials relaxed some other structures of this formula and put them higher, and DFT didn't calculate them, so one may still be lower."]}, "run_times": {"this_property": ["The learned potential PET-OMat, first guess at the structure, which DFT may not use (8 atoms): 15 s on 4 vCPUs (AMD EPYC).", "The learned potential PET-OMat, screening and relaxations of candidate slabs, 3 runs (at most 128 atoms): from 55 s (1 face) to 96 s (13 faces) on 16 vCPUs, summing to 3.9 min.", "Our DFT code, r²SCAN relaxation in a fixed cell (16 atoms, 25 k-points, cell with vacuum, 4 steps): 11 s on 4 vCPUs (AMD EPYC 9R45).", "Our DFT code, r²SCAN relaxation in a fixed cell, 5 runs (cell with vacuum): from 10 s (24 atoms, 25 k-points, 2 steps) to 51 s (48 atoms, 18 k-points, 6 steps) on 16 vCPUs (AMD EPYC), summing to 2.1 min.", "Our DFT code, r²SCAN single point, 9 runs: from 6 s (8 atoms, 108 k-points) to 47 s (32 atoms, 12 k-points, cell with vacuum) on 4 vCPUs, summing to 3.1 min.", "Our DFT code, r²SCAN single point, 3 runs (cell with vacuum): from 18 s (48 atoms, 12 k-points) to 40 s (48 atoms, 24 k-points) on 16 vCPUs (AMD EPYC), summing to 82 s.", "Our DFT code, r²SCAN single point with band energies, 3 runs (cell with vacuum): from 14 s (24 atoms, 36 k-points, bands at 16 k-points) to 78 s (48 atoms, 24 k-points, bands at 24 k-points) on 16 vCPUs (AMD EPYC), summing to 2.2 min.", "Our DFT code, r²SCAN single point with band energies, 2 runs (8 atoms, bands at 1 k-point): 6 s (100 k-points) and 7 s (64 k-points) on 4 vCPUs (AMD EPYC).", "Our DFT code, HSE06 single point with band energies (8 atoms, 100 k-points, bands at 2 k-points): 51 s on 16 vCPUs (AMD EPYC).", "Our DFT code, HSE06 single point, 3 runs (cell with vacuum): from 43 s (16 atoms, 16 k-points) to 37 min (32 atoms, 10 k-points) on 16 vCPUs (AMD EPYC), summing to 57 min.", "Together these used 18 vCPU-hours.", "These runs were for 3 cuts of its faces together."]}}